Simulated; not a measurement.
{"formula": "Sr(VO)2(AsO4)2", "space_group": "P2_12_12_1", "property": "Bader charges", "method": {"name": "r²SCAN+U (U = 1 eV on V), with Bader's analysis of the density", "program": "our DFT code", "known_error": "In our tests on over 100 crystals, our DFT code's and VASP's mean charges of an element differed by 0.01 e in the median, and by about 0.3 e at most, in perchlorates, where our DFT code's match a calculation with all the electrons."}, "notes": ["Sites are numbered by element in the order of the structure's list, and are given only where an element's atoms differ by 0.05 e or more.", "A Bader charge is not an oxidation state: in a salt it's usually smaller, and in an alloy it also counts how the atoms share the space.", "Our own script averages the atoms' charges, and gives any maximum of the density on a bond between two like atoms of a non-metal or metalloid to those atoms.", "The remaining notes are on the crystal's structure and ground state.", "r²SCAN+U can choose the wrong magnetic order, or give one to a crystal that really has none.", "A U can give moments to a compound with one d electron that really has none, as it does the metal SrVO₃, and VO₂, whose ions really pair."], "caution": "The crystal's structure or ground state is in some doubt; see the notes after the results.", "structure": {"cell": {"a": 4.909, "b": 12.552, "c": 12.735}, "sites": [["Sr", "4a", 0.2424, 0.0056, 0.2674], ["V", "4a", 0.004, 0.8473, 0.0066], ["V", "4a", 0.2241, 0.2427, 0.0971], ["As", "4a", 0.0447, 0.4675, 0.9983], ["As", "4a", 0.2371, 0.2619, 0.7193], ["O", "4a", 0.0197, 0.1868, 0.223], ["O", "4a", 0.0216, 0.2018, 0.8029], ["O", "4a", 0.0186, 0.7132, 0.4892], ["O", "4a", 0.095, 0.3943, 0.1096], ["O", "4a", 0.0912, 0.8988, 0.6042], ["O", "4a", 0.1032, 0.3653, 0.6506], ["O", "4a", 0.1712, 0.8463, 0.1465], ["O", "4a", 0.1701, 0.4802, 0.4475], ["O", "4a", 0.1777, 0.0583, 0.4554], ["O", "4a", 0.2405, 0.7311, 0.968]], "relaxed_in": "r²SCAN+U (U = 1 eV on V)", "starting_structure": "a calculated one from the Materials Project"}, "values": {"mean_charges_e": {"Sr": 1.71, "V": 2.23, "As": 2.83, "O": -1.18}, "charges_of_unlike_sites_e": {"O1": -1.25, "O2": -1.24, "O3": -0.96, "O4": -1.24, "O5": -1.25, "O6": -1.25, "O7": -1.24, "O8": -1.2, "O9": -1.27, "O10": -0.96}, "mean_basin_volumes_Å3": {"Sr": 18.4, "V": 7.0, "As": 7.6, "O": 14.8}}, "ground_state": {"method": "r²SCAN+U", "program": "our DFT code", "energy_above_hull_meV_per_atom": 0, "magnetic_order": "antiferromagnetic", "kind_of_order_is_decided_in_this_method": false}, "notes_on_the_results": {"notes": ["The remaining notes are on the crystal's structure and ground state.", "The magnetic order is undecided, since the lowest states are too close to rank with confidence.", "The gap depends on the order: in r²SCAN+U and on the same k-points, another state, with a net moment of 2.0 μB per formula unit, has a gap that is 0.07 eV narrower."]}, "run_times": {"this_property": ["Our DFT code, r²SCAN+U single point with Bader charges (60 atoms, 72 k-points, spin-polarised): 7.0 min on 16 vCPUs (AMD EPYC)."]}}